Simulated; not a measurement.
{"formula": "Pd5PtCu6", "space_group": "Cmmm", "property": "plasma frequency and Fermi velocity", "method": {"name": "r²SCAN", "program": "The DFT code and BoltzTraP2 26.3.1", "known_error": "In our tests on 28 metals, its plasma frequencies missed the measured ones by 13% in the median and were mostly too high, most of all in the magnets Fe and FeSn, at 1.7 and 2.6 times the measured."}, "notes": ["The sums over the Fermi surface are at 300 K, without spin–orbit coupling. The plasma frequency is Drude's, unscreened. All electrons are taken to have one mean free path λ, which isn't calculated. Correlations that make electrons heavier are left out."], "caution": "Some of these results are doubtful; see the notes after them.", "structure": {"cell": {"a": 4.223, "b": 12.669, "c": 5.945}, "sites": [["Pd", "2a", 0, 0, 0], ["Pd", "4i", 0, 0.3324, 0], ["Pd", "4j", 0, 0.333, 0.5], ["Pt", "2d", 0, 0, 0.5], ["Cu", "4l", 0, 0.5, 0.2499], ["Cu", "8n", 0, 0.1663, 0.2503]], "relaxed_in": "r²SCAN", "starting_structure": "a calculated one from the Alexandria database"}, "values": {"plasma_frequency_eV": 5.24, "rms_fermi_velocity_1e5_m_per_s": 4.37, "resistivity_times_mean_free_path_1e-16_ohm_m2": 10.4, "lowest_plasma_frequency_eV": 5.02, "highest_plasma_frequency_eV": 5.5, "resistivity_times_mean_free_path_along_best_axis_1e-16_ohm_m2": 10.0, "resistivity_times_mean_free_path_along_worst_axis_1e-16_ohm_m2": 10.7}, "ground_state": {"method": "r²SCAN", "program": "dft", "energy_above_hull_meV_per_atom": 5, "magnetic_order": "none"}, "notes_on_the_results": {"notes": ["The plasma frequency is 5.50 eV along b, 5.19 along c and 5.02 along a, with a root mean square of 5.24. On their own k-mesh, these sums have 0.73 states per eV and atom at the Fermi level.", "The resistivity times λ is 10.0 × 10⁻¹⁶ Ω m² along b, 10.5 along c and 10.7 along a, with a harmonic mean of 10.4.", "These figures aren't quite converged: between the two densest k-meshes that were used, the lowest, the middle and the highest plasma frequency differ by 0.25, 0.19 and 0.09 eV, and their root mean square by 3%.", "A check of the slopes at some points suggests that the interpolation makes the plasma frequency about 5% too low."]}, "run_times": {"this_property": ["r²SCAN single point with band energies, 35 runs (12 atoms, 270 k-points): from 13 s (bands at 99 k-points) to 30 s (bands at 642 k-points) on 16 vCPUs, summing to 13 min.", "BoltzTraP2, band interpolation and Boltzmann transport, 4 runs (12 atoms, 13 bands): from 15 s (99 irreducible k-points) to 23 s (1,530 irreducible k-points) on 4 vCPUs (AMD EPYC), summing to 72 s.", "BoltzTraP2, band interpolation and Boltzmann transport, 2 runs (12 atoms, 13 bands): 1.8 min (4,048 irreducible k-points) and 7.6 min (10,912 irreducible k-points) on 32 vCPUs (AMD EPYC).", "Together these used 8.7 vCPU-hours."]}}